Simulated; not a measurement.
{"formula": "Y2Ni5Ga4", "space_group": "Fmmm", "property": "plasma frequency and Fermi velocity", "method": {"name": "r²SCAN", "program": "The DFT code and BoltzTraP2 26.3.1", "known_error": "In our tests on 28 metals, its plasma frequencies missed the measured ones by 13% in the median and were mostly too high, most of all in the magnets Fe and FeSn, at 1.7 and 2.6 times the measured."}, "notes": ["BoltzTraP2 interpolated the bands from 1352 irreducible k-points. The sums over the Fermi surface are at 300 K, without spin–orbit coupling. The plasma frequency is Drude's, unscreened. All electrons are taken to have one mean free path λ, which isn't calculated. Correlations that make electrons heavier are left out.", "These are the figures of the magnetic order that is given, and can change much with that order."], "caution": "The crystal's structure or ground state is in some doubt; see the notes after the results.", "structure": {"cell": {"a": 5.277, "b": 9.087, "c": 14.402}, "sites": [["Y", "8i", 0, 0, 0.3689], ["Ni", "4a", 0, 0, 0], ["Ni", "8e", 0.25, 0.25, 0], ["Ni", "8f", 0.25, 0.25, 0.25], ["Ga", "16m", 0, 0.1591, 0.1288]], "relaxed_in": "r²SCAN", "starting_structure": "a calculated one from the Alexandria database"}, "values": {"plasma_frequency_eV": 3.53, "rms_fermi_velocity_1e5_m_per_s": 3.57, "resistivity_times_mean_free_path_1e-16_ohm_m2": 15.2, "lowest_plasma_frequency_eV": 2.81, "highest_plasma_frequency_eV": 4.51, "resistivity_times_mean_free_path_along_best_axis_1e-16_ohm_m2": 10.6, "resistivity_times_mean_free_path_along_worst_axis_1e-16_ohm_m2": 21.1, "spin_polarisation_of_current_percent": 1}, "ground_state": {"method": "r²SCAN", "program": "dft", "energy_above_hull_meV_per_atom": 74, "magnetic_order": "ferromagnetic", "kind_of_order_is_decided_in_this_method": false}, "notes_on_the_results": {"notes": ["The plasma frequency is 4.51 eV along c, 3.00 along b and 2.81 along a, with a root mean square of 3.53.", "The resistivity times λ is 10.6 × 10⁻¹⁶ Ω m² along c, 18.1 along b and 21.1 along a, with a harmonic mean of 15.2.", "The mean plasma frequency is 2.50 eV for the majority spin and 2.48 eV for the minority spin, which add in squares. In these sums the two spins have 0.30 and 0.28 states per eV and atom, with root-mean-square velocities of 3.52 and 3.63 × 10⁵ m/s. With one relaxation time, the current's spin polarisation is 1%, in favour of the majority spin.", "The remaining notes are on the crystal's structure and ground state.", "The magnetic order is undecided, since the lowest states are too close to rank with confidence. DFT often gives a metal weak moments that the real one lacks, so this one's may not be real."]}, "run_times": {"this_property": ["r²SCAN single point with band energies, 9 runs (11 atoms, 600 k-points, spin-polarised): from 30 s (bands at 221 k-points) to 4.4 min (bands at 320 k-points) on 16 vCPUs, summing to 9.2 min.", "BoltzTraP2, band interpolation and Boltzmann transport, 4 runs (11 atoms): from 7 s (15 bands, 88 irreducible k-points) to 21 s (16 bands, 1,352 irreducible k-points) on 4 vCPUs (AMD EPYC), summing to 48 s.", "Together these used 2.5 vCPU-hours."]}}